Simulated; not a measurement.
{"formula": "Ba2AgIn3", "space_group": "Cm", "property": "orbital make-up of the electronic states", "method": {"name": "r²SCAN, with Löwdin's projections of the states", "program": "our DFT code", "known_error": "In our tests on 61 crystals, our DFT code and VASP agreed within 0.05 eV on a centre and 1 point on a share nine times in ten, but another choice of orbitals often changes a share by 10 to 60% of itself, and typically moves a centre by 0.1 eV, or by 0.3 for an early metal's d and 0.7 for a metal's p."}, "notes": ["Our DFT code projects the states on free atoms' orbitals, made orthogonal by Löwdin's method, and our own script averages over energy, so counts and shares are approximate.", "A shell's centre is the mean energy of the middle 80% of its filled states, over all its element's atoms, and its marks are the means around their 10% and 90% points. Its count includes its share of the bonds, so a formally empty shell has one too.", "Energies are from the Fermi level, and states are counted down to −12 eV, or −17 for Ba 5p, In 5s and In 5p. A shell may have gaps between its marks, so its centre is a mean and needn't be a level. Weight in a distant band can pull a mark far out, and the centre too.", "Densities of states are of both spins, and are converged to about 5%, except beside narrow peaks and in dips. Those at the Fermi level are averaged over about 0.1 eV, so beside a steep edge they take in its tail.", "The rest of the states lies in shells that aren't named, such as most elements' outer s, or in no orbital, as between the atoms. Most metals' empty p shells aren't projected on, so their neighbours' counts and shares take in part of that weight.", "The empty d shell of Ba is projected on for the shares, and not for the counts.", "The d shell of Ba is wide enough to take in part of the neighbours' states, so its weight at the Fermi level can be too high.", "These states are calculated without spin–orbit coupling, which would split Ba 5p and In 5p."], "caution": "The crystal's structure or ground state is in some doubt; see the notes after the results.", "values": {"filled_shells": {"Ba 5p": {"electrons_per_atom": 6.0, "centre_eV": -14.01, "lower_mark_eV": -14.3, "upper_mark_eV": -13.7}, "Ag 4d": {"electrons_per_atom": 9.8, "centre_eV": -4.65, "lower_mark_eV": -5.1, "upper_mark_eV": -4.2}, "In 5s": {"electrons_per_atom": 1.4, "centre_eV": -5.36, "lower_mark_eV": -7.1, "upper_mark_eV": -2.3}, "In 5p": {"electrons_per_atom": 2.6, "centre_eV": -1.9, "lower_mark_eV": -6.6, "upper_mark_eV": -0.3}}, "states_at_the_fermi_level_per_eV_per_atom": 0.62, "mean_states_per_eV_per_atom_in_ranges_from_the_fermi_level": {"−1.5 to 0 eV": 0.61, "−0.3 to 0 eV": 0.51, "0 to 0.3 eV": 0.64, "0 to 1.5 eV": 0.57}, "shares_at_the_fermi_level_percent": {"In 5p": 52, "Ba 5d": 36, "In 5s": 3, "Ag 4d": 1, "the rest": 8}, "states_at_the_fermi_level_per_eV_per_atom_of_its_element": {"Ba 5d": 0.67, "Ag 4d": 0.052, "In 5s": 0.039, "In 5p": 0.64}}, "structure": {"cell": {"a": 12, "b": 5.118, "c": 8.471, "beta": 132.93}, "sites": [["Ba", "2a", 0, 0, 0], ["Ba", "2a", 0.0942, 0, 0.6003], ["Ag", "2a", 0.3826, 0, 0.5792], ["In", "2a", 0.3874, 0, 0.2008], ["In", "2a", 0.7058, 0, 0.0212], ["In", "2a", 0.7192, 0, 0.4045]], "relaxed_in": "r²SCAN", "starting_structure": "a calculated one from the Alexandria database"}, "ground_state": {"method": "r²SCAN", "program": "our DFT code", "energy_above_hull_meV_per_atom": 32, "magnetic_order": "ferromagnetic", "kind_of_order_is_decided_in_this_method": false}, "notes_on_the_results": {"notes": ["Within 1.5 eV of the Fermi level the density of states, per eV and atom and averaged over about 0.1 eV, is highest (0.91) at −0.85 eV. It stays above half of that from −1.48 to −0.38 eV. Within 1.5 eV of the Fermi level it is lowest (0.20) at +0.65 eV.", "The remaining notes are on the crystal's structure and ground state.", "The magnetic order is undecided, since a rougher run with opposed spins, which are slight within the atomic spheres, ended near or below parallel spins and wasn't followed up. DFT often gives a metal weak moments that the real one lacks, so this one's may not be real."]}, "run_times": {"this_property": ["Our DFT code, r²SCAN single point with density of states, 4 runs (6 atoms, 15×15×15 k-mesh for the density of states, spin-polarised): from 3.5 min (8×8×8 k-mesh) to 6.4 min (12×12×12 k-mesh) on 16 vCPUs (AMD EPYC), summing to 20 min.", "Of these, the runs added for the analysis of the shells (methods run: r²SCAN) used 2.6 vCPU-hours.", "Of these, the runs added for the analysis of the Fermi level (methods run: r²SCAN) used 2.7 vCPU-hours.", "A calculation may also rest on runs that weren't added for it."]}}